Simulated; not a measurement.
{"formula": "C19H18N2O", "space_group": "Cc", "property": "relaxed structure and formation energy", "method": {"name": "r²SCAN+rVV10", "program": "dft", "known_error": "On molecular and organic crystals with hydrogen in our tests, none with a Hubbard U, it put 14 formation energies 0.1 eV per atom below their measured enthalpies, and made volumes 5% too small, on average. Its competing phases and elements may have used any of our builds. Put on one zero, their energies agreed within 0.13 meV per atom in nine of ten, but about one magnetic run in fifty ended in another state."}, "notes": ["The hull is built from a list of measured and predicted phases of these elements, in the same method. Most of those were relaxed by a learned potential and then loosely by DFT, which in a few left the potential's cell as it was.", "The formation energy leaves out zero-point energy, which matters with so much hydrogen, and in our tests those of compounds rich in N–H bonds lay 0.06 to 0.19 eV per atom below their measured enthalpies.", "The cohesive energy is relative to free atoms, and not to free molecules.", "An organic compound can lie far above the hull and still keep, since its bonds change only over high barriers.", "The groups are judged by their atoms' distances, and leave out bonds to metals.", "A label such as C1 counts that element's sites, in the structure's order.", "The formation energy is relative to graphite, H₂ molecules, O₂ molecules and N₂ molecules.", "Our list of phases has no other structure of this formula, so none was compared."], "caution": "Some of these results are doubtful; see the notes after them.", "values": {"formation_energy_eV_per_atom": -0.073, "energy_above_hull_meV_per_atom": 162, "cohesive_energy_eV_per_atom": 5.1, "band_gap_eV": 1.99, "gap_is_direct": true, "least_direct_gap_eV": 1.99, "density_g_per_cm3": 1.36, "volume_Å3_per_atom": 8.89, "magnetic_order": "none", "covalent_groups_of_non_metals_per_formula_unit": {"C19H18N2O": 1}, "dimensions_of_bonding": 0, "is_polar": true, "nearest_neighbours_Å": {"H–N": 1.02, "C–H": 1.08, "C–O": 1.27, "C–N": 1.31, "C–C": 1.36}, "neighbours": {"C1, C4, C5, C6, C7, C8, C9, C10, C11, C13 and C18": "1 H at 1.08 to 1.09 Å and 2 C at 1.36 to 1.44 Å (C–C–C 119 to 122°)", "C2, C3 and C19": "3 C at 1.40 to 1.45 Å", "C12": "1 N at 1.39 Å and 2 C at 1.40 and 1.41 Å", "C14 and C15": "2 H at 1.09 to 1.10 Å (106 to 109° apart), 1 N at 1.45 Å and 1 C at 1.52 Å (N–C–C 112°)", "C16": "1 O at 1.27 Å and 2 C at 1.44 and 1.45 Å", "C17": "1 H at 1.09 Å, 1 N at 1.31 Å and 1 C at 1.40 Å (N–C–C 125°)", "H1, H2, H3, H4, H5, H6, H7, H8, H9, H10, H11, H12, H14, H16, H17 and H18": "1 C at 1.08 to 1.10 Å", "H13": "1 N at 1.02 Å, facing 1 O at 2.14 Å (N–H···O 157°)", "H15": "1 N at 1.03 Å, facing 1 O at 1.78 Å (N–H···O 135°)", "O": "1 C at 1.27 Å", "N1 and N2": "1 H at 1.02 to 1.03 Å and 2 C at 1.31 to 1.45 Å (C–N–C 119 to 125°)"}, "lowest_mixture_of_other_formulas": [{"formula": "C", "share_of_atoms": 0.412}, {"formula": "CH4", "space_group": "I-43m", "share_of_atoms": 0.312, "formation_energy_eV_per_atom": -0.258, "structure_is_from": "the Materials Project"}, {"formula": "NH3·H2O", "space_group": "Pbca", "share_of_atoms": 0.175, "formation_energy_eV_per_atom": -0.675}, {"formula": "NH3", "space_group": "P2_13", "share_of_atoms": 0.1, "formation_energy_eV_per_atom": -0.365, "structure_is_from": "the Materials Project"}], "energy_above_that_mixture_meV_per_atom": 162}, "structure": {"cell": {"a": 27.58, "b": 6.768, "c": 7.811, "beta": 102.57}, "sites": [["C", "4a", 0, 0.0332, 0], ["C", "4a", 0.008, 0.3037, 0.6204], ["C", "4a", 0.0292, 0.1397, 0.5493], ["C", "4a", 0.0392, 0.4662, 0.6778], ["C", "4a", 0.0788, 0.1467, 0.5306], ["C", "4a", 0.088, 0.4683, 0.6608], ["C", "4a", 0.1082, 0.3092, 0.5852], ["C", "4a", 0.1859, 0.157, 0.2249], ["C", "4a", 0.1863, 0.2569, 0.0697], ["C", "4a", 0.2277, 0.1522, 0.3614], ["C", "4a", 0.2299, 0.3513, 0.0521], ["C", "4a", 0.2716, 0.2468, 0.3444], ["C", "4a", 0.272, 0.3464, 0.1868], ["C", "4a", 0.3117, 0.1606, 0.6455], ["C", "4a", 0.3627, 0.1327, 0.7635], ["C", "4a", 0.4284, 0.3878, 0.0902], ["C", "4a", 0.4335, 0.0427, 0.1919], ["C", "4a", 0.4524, 0.4527, 0.5194], ["C", "4a", 0.4565, 0.2078, 0.1355], ["H", "4a", 0.0172, 0.1561, 0.9464], ["H", "4a", 0.026, 0.4083, 0.2409], ["H", "4a", 0.0934, 0.0198, 0.4729], ["H", "4a", 0.1111, 0.4055, 0.2086], ["H", "4a", 0.1465, 0.3144, 0.5715], ["H", "4a", 0.1526, 0.0812, 0.242], ["H", "4a", 0.1536, 0.2618, -0.0364], ["H", "4a", 0.2254, 0.0752, 0.4807], ["H", "4a", 0.2311, 0.4287, -0.0685], ["H", "4a", 0.2895, 0.255, 0.7139], ["H", "4a", 0.2932, 0.0171, 0.6279], ["H", "4a", 0.3061, 0.4168, 0.1705], ["H", "4a", 0.3373, 0.3587, 0.4828], ["H", "4a", 0.3578, 0.1123, 0.897], ["H", "4a", 0.3696, 0.1739, 0.1908], ["H", "4a", 0.3861, 0.2623, 0.7606], ["H", "4a", 0.4303, 0.6784, 0.9786], ["H", "4a", 0.4534, 0.0964, 0.718], ["O", "4a", 0.3839, 0.4073, 0.1081], ["N", "4a", 0.3146, 0.2386, 0.4753], ["N", "4a", 0.3876, 0.0401, 0.2138]], "relaxed_in": "r²SCAN+rVV10", "before_relaxation": {"source": "a measured one from the Crystallography Open Database", "space_group": "Cc", "cell": {"a": 27.511, "b": 6.845, "c": 8.543, "beta": 104.26}, "sites": [["C", "4a", 0, 0.0231, 0], ["C", "4a", 0.0097, 0.3005, 0.6255], ["C", "4a", 0.0301, 0.1456, 0.5535], ["C", "4a", 0.0413, 0.4597, 0.6833], ["C", "4a", 0.0797, 0.1571, 0.537], ["C", "4a", 0.0897, 0.4642, 0.6692], ["C", "4a", 0.1092, 0.316, 0.5961], ["C", "4a", 0.1933, 0.1541, 0.2325], ["C", "4a", 0.1973, 0.2644, 0.1012], ["C", "4a", 0.2323, 0.1455, 0.3695], ["C", "4a", 0.2411, 0.3641, 0.1098], ["C", "4a", 0.277, 0.2448, 0.3777], ["C", "4a", 0.2802, 0.3551, 0.2441], ["C", "4a", 0.3135, 0.143, 0.6582], ["C", "4a", 0.364, 0.1053, 0.7708], ["C", "4a", 0.4295, 0.3886, 0.0871], ["C", "4a", 0.4349, 0.0575, 0.1967], ["C", "4a", 0.4526, 0.4596, 0.5163], ["C", "4a", 0.4578, 0.2135, 0.1376], ["H", "4a", 0.0135, 0.1247, 0.9522], ["H", "4a", 0.0291, 0.436, 0.232], ["H", "4a", 0.0927, 0.0567, 0.486], ["H", "4a", 0.1098, 0.4294, 0.2102], ["H", "4a", 0.142, 0.3225, 0.5864], ["H", "4a", 0.1641, 0.0846, 0.2287], ["H", "4a", 0.171, 0.2709, 0.0091], ["H", "4a", 0.2286, 0.0724, 0.4576], ["H", "4a", 0.2443, 0.4395, 0.0224], ["H", "4a", 0.2941, 0.2276, 0.7111], ["H", "4a", 0.2956, 0.0204, 0.6337], ["H", "4a", 0.3094, 0.4241, 0.246], ["H", "4a", 0.3464, 0.2798, 0.504], ["H", "4a", 0.3598, 0.0763, 0.8778], ["H", "4a", 0.3722, 0.171, 0.1843], ["H", "4a", 0.3846, 0.2216, 0.7781], ["H", "4a", 0.4345, 0.6537, 0.9807], ["H", "4a", 0.4538, 0.0555, 0.726], ["O", "4a", 0.3845, 0.4086, 0.0995], ["N", "4a", 0.318, 0.2329, 0.5104], ["N", "4a", 0.3892, 0.0581, 0.2139]]}}, "measured": ["Measured at 298 K: a = 27.511 Å, b = 6.845 Å, c = 8.543 Å and β = 104.26° (Hao, Acta Crystallographica E, 2009; COD 2222146). The relaxed volume is 8.7% smaller. In the measured cell, the relaxed fractional coordinates put the farthest atom 0.66 Å from its measured place."], "notes_on_the_results": {"notes": ["DFT reaches this structure both by itself and after a learned potential has taken the relaxation's first steps. No distortion of lower symmetry was looked for, except any that an order of spins or orbitals brings, so the crystal may be unstable against one.", "The crystal's relaxation moved far from the starting structure.", "Its volume ends 9% smaller and its cell's c ends 9% shorter than in the measured structure from which it began. The calculation leaves out thermal and zero-point expansion.", "The strongest bonds, judged by their lengths, form separate C₁₉H₁₈ON₂ groups, and the shortest contact between those is H–O at 2.14 Å. Between atoms other than H it is O–N at 3.10 Å.", "No moments survive from a start with parallel spins.", "The band gap is direct, at the zone-boundary point k = (1, 0, 0). The conduction bands are as low at Γ, to within 0.01 eV. Here k is in the reciprocal axes of the conventional cell.", "In our tests on crystals of molecules, so narrow a gap in r²SCAN+rVV10 was typically 25 to 40% narrower than HSE06's, which may itself be too narrow."]}, "run_times": {"relaxation_and_ground_state": ["The learned potential PET-MAD, first guess at the structure, which DFT may not use (80 atoms): 65 s on 4 vCPUs (AMD EPYC).", "r²SCAN+rVV10 single point, 2 runs (80 atoms, 15 k-points, spin-polarised): 28 to 30 s each on 16 vCPUs (Intel Xeon).", "r²SCAN+rVV10 relaxation, 5 runs (80 atoms): from 9 s (9 k-points, 2 steps) to 98 s (15 k-points, 16 steps) on 16 vCPUs, summing to 2.8 min.", "r²SCAN+rVV10 single point with band energies, 2 runs (80 atoms, 15 k-points): 13 s (bands at 10 k-points) and 23 s (bands at 26 k-points) on 16 vCPUs (AMD EPYC).", "Together these used 74 vCPU-minutes."]}}